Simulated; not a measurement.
{"formula": "HgP2", "space_group": "C2/m", "property": "band gap", "method": {"name": "HSE06, without phonons or spin–orbit coupling, but for the values that name the coupling", "program": "dft", "known_error": "In our tests HSE06 closed several narrow gaps, of up to 0.3 eV, and an optical one of 0.75 eV. A zero can also be false where the real crystal has a lower symmetry."}, "caution": "The crystal's structure or ground state is in some doubt; see the notes after the results.", "values": {"band_gap_eV": 0.0, "band_gap_with_spin_orbit_eV": 0.0}, "structure": {"cell": {"a": 8.028, "b": 3.284, "c": 4.986, "beta": 104.9}, "sites": [["Hg", "2a", 0, 0, 0], ["P", "4i", 0.2768, 0, 0.3691]], "relaxed_in": "r²SCAN+rVV10", "starting_structure": "a calculated one from the Alexandria database"}, "ground_state": {"method": "r²SCAN+rVV10", "program": "dft", "energy_above_hull_meV_per_atom": 28, "band_gap_eV": 0.0, "band_gap_with_spin_orbit_eV": 0.0, "magnetic_order": "none"}, "notes_on_the_results": {"notes": ["When HSE06 is made self-consistent with spin–orbit coupling, there is still no gap.", "The remaining notes are on the crystal's structure and ground state.", "Another structure of this formula, one built by analogy with a form of CdP₂, in space group Pna2_1, lies 25 meV per atom below the crystal."]}, "run_times": {"this_property": ["HSE06 single point with band energies (3 atoms, 288 k-points, bands at 6 k-points): 11 s on 16 vCPUs (AMD EPYC).", "r²SCAN+SOC single point with band energies (3 atoms, 480 k-points, with a search for the band edges over many further k-points): 6 s on 16 vCPUs (AMD EPYC).", "HSE06+SOC single point with band energies (3 atoms, 288 k-points, bands at 5 k-points): 46 s on 16 vCPUs (AMD EPYC).", "r²SCAN single point (3 atoms, 162 k-points): 5 s on 4 vCPUs (AMD EPYC).", "r²SCAN single point (3 atoms, 3,600 k-points): 8 s on 16 vCPUs (AMD EPYC).", "r²SCAN single point with band energies (3 atoms, 768 k-points, bands at 925 k-points): 19 s on 4 vCPUs (AMD EPYC).", "Together these used 21 vCPU-minutes."]}}